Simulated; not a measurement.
{"formula": "Ca3NiGe3", "space_group": "C2/m", "property": "electric field gradients and quadrupole couplings", "method": {"name": "r²SCAN", "program": "our DFT code", "known_error": "In our tests on 74 crystals, 83 quadrupole couplings of various elements lay typically 10% from the measured ones, and within 25% four times in five, though small ones can be far off."}, "notes": ["The gradients are for atoms at rest. Vzz is the tensor's principal value of largest size. A coupling is the size of eQVzz/h, for the isotope's tabulated quadrupole moment Q (Stone, IAEA, INDC(NDS)-0833, 2021). A site's number counts its element's sites in the structure's order.", "The gradient at Ni is less sure than the known error says. In our repeats of gradients over 0.3 × 10²¹ V/m² that passed our other checks, our DFT code's and VASP's sizes differed by over a quarter at 17 of 48 sites of Ni and 12 of 44 of Ir, against 4% of all others."], "caution": "Some of these results are doubtful; see the notes after them.", "values": {"sites": {"Ca1": {"Vzz_1e21_V_per_m2": 0.45, "asymmetry": 0.7, "Vzz_axis": "towards a neighbouring Ni", "isotope": "43Ca", "quadrupole_coupling_size_MHz": 0.449, "highest_NQR_line_MHz": 0.091}, "Ca2": {"Vzz_1e21_V_per_m2": -0.8, "asymmetry": 0.52, "Vzz_axis": "at 48° to its shortest bond (to Ge)", "isotope": "43Ca", "quadrupole_coupling_size_MHz": 0.789, "highest_NQR_line_MHz": 0.164}, "Ca3": {"Vzz_1e21_V_per_m2": -1.19, "asymmetry": 0.44, "Vzz_axis": "towards a neighbouring Ge", "isotope": "43Ca", "quadrupole_coupling_size_MHz": 1.18, "highest_NQR_line_MHz": 0.247}, "Ni": {"Vzz_1e21_V_per_m2": 2.76, "asymmetry": 0.05, "isotope": "61Ni", "quadrupole_coupling_size_MHz": 10.8, "highest_NQR_line_MHz": 5.41}, "Ge1": {"Vzz_1e21_V_per_m2": 10.0, "asymmetry": 0.75, "isotope": "73Ge", "quadrupole_coupling_size_MHz": 47.4, "highest_NQR_line_MHz": 7.53}, "Ge2": {"Vzz_1e21_V_per_m2": 9.62, "asymmetry": 0.97, "isotope": "73Ge", "quadrupole_coupling_size_MHz": 45.6, "highest_NQR_line_MHz": 6.99}, "Ge3": {"Vzz_1e21_V_per_m2": 11.4, "asymmetry": 0.18, "isotope": "73Ge", "quadrupole_coupling_size_MHz": 54.1, "highest_NQR_line_MHz": 8.99}}}, "structure": {"cell": {"a": 10.674, "b": 4.344, "c": 14.026, "beta": 110.76}, "sites": [["Ca", "4i", 0.0296, 0, 0.3845], ["Ca", "4i", 0.0995, 0, 0.9198], ["Ca", "4i", 0.2452, 0, 0.2328], ["Ni", "4i", 0.2548, 0, 0.598], ["Ge", "4i", 0.3501, 0, 0.4586], ["Ge", "4i", 0.3908, 0, 0.9222], ["Ge", "4i", 0.4534, 0, 0.7596]], "relaxed_in": "r²SCAN", "starting_structure": "a calculated one from the Alexandria database"}, "ground_state": {"method": "r²SCAN", "program": "our DFT code", "energy_above_hull_meV_per_atom": 9, "magnetic_order": "none"}, "notes_on_the_results": {"notes": ["At Ni, Ge1, Ge2 and Ge3, a coarser mesh of k-points may change the gradient by up to a quarter, or by 0.04 × 10²¹ V/m² where it is small.", "Where the asymmetry is near 1, Vzz's sign and axis say little."]}, "run_times": {"this_property": ["Our DFT code, r²SCAN single point with electric field gradients, 2 runs (14 atoms): 17 s (288 k-points) and 42 s (735 k-points) on 16 vCPUs (AMD EPYC)."]}}